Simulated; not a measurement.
{"formula": "Zr6ZnO", "space_group": "P-1", "property": "electric field gradients and quadrupole couplings", "method": {"name": "r²SCAN", "program": "dft", "known_error": "In our tests on 74 crystals, 83 quadrupole couplings of various elements lay typically 10% from the measured ones, and within 25% four times in five, though small ones can be far off."}, "notes": ["The gradients are for atoms at rest. Vzz is the tensor's principal value of largest size. A coupling is the size of eQVzz/h, for the isotope's tabulated quadrupole moment Q (Stone, IAEA, INDC(NDS)-0833, 2021). A site's number counts its element's sites in the structure's order."], "caution": "Some of these results are doubtful; see the notes after them.", "structure": {"cell": {"a": 5.079, "b": 5.748, "c": 5.923, "alpha": 81.08, "beta": 66.61, "gamma": 89.2}, "sites": [["Zr", "2i", 0.0962, 0.6279, 0.7537], ["Zr", "2i", 0.2637, 0.1718, 0.4845], ["Zr", "2i", 0.4304, 0.7156, 0.1502], ["Zn", "1a", 0, 0, 0], ["O", "1h", 0.5, 0.5, 0.5]], "relaxed_in": "r²SCAN", "starting_structure": "a calculated one from the Alexandria database"}, "values": {"sites": {"Zr1": {"Vzz_1e21_V_per_m2": 8.34, "asymmetry": 0.55, "isotope": "91Zr", "quadrupole_coupling_size_MHz": 35.5, "highest_NQR_line_MHz": 10.1}, "Zr2": {"Vzz_1e21_V_per_m2": 6.6, "asymmetry": 0.84, "isotope": "91Zr", "quadrupole_coupling_size_MHz": 28.1, "highest_NQR_line_MHz": 7.62}, "Zr3": {"Vzz_1e21_V_per_m2": 5.43, "asymmetry": 0.66, "isotope": "91Zr", "quadrupole_coupling_size_MHz": 23.1, "highest_NQR_line_MHz": 6.47}, "Zn": {"Vzz_1e21_V_per_m2": 1.21, "asymmetry": 0.5, "Vzz_axis": "at 42° to its shortest bond (to Zr)", "isotope": "67Zn", "quadrupole_coupling_size_MHz": 3.56, "highest_NQR_line_MHz": 1.02}, "O": {"Vzz_1e21_V_per_m2": 1.57, "asymmetry": 0.87, "isotope": "17O", "quadrupole_coupling_size_MHz": 0.972, "highest_NQR_line_MHz": 0.263}}}, "ground_state": {"method": "r²SCAN", "program": "dft", "energy_above_hull_meV_per_atom": 80, "magnetic_order": "none"}, "notes_on_the_results": {"notes": ["At Zr1, Zr2, Zr3 and O, a coarser mesh of k-points may change the gradient by up to a quarter, or by 0.04 × 10²¹ V/m² where it is small.", "Where the asymmetry is near 1, Vzz's sign and axis say little."]}, "run_times": {"this_property": ["r²SCAN single point with electric field gradients, 2 runs (8 atoms): 29 s (1,320 k-points) and 45 s (2,548 k-points) on 16 vCPUs (AMD EPYC)."]}}